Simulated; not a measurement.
{"formula": "Sc3Pd4Ge2Si2", "space_group": "Immm", "property": "optical response and colour of a metal", "method": {"name": "r²SCAN", "program": "dft", "known_error": "In our tests on 21 metals, its reflectance near 633 nm missed the measured one by 4 percentage points in the median, but by 19 to 28 in copper, TiN and AuAl₂, and in an earlier test by 38 in VN."}, "notes": ["The spectrum is that of independent particles, without local fields or spin–orbit coupling. The free electrons' damping isn't calculated, but taken as 0.1 eV. The transitions between bands are smeared by 0.1 eV, and their lifetimes, which would smooth peaks and dips, are left out.", "A reflectance is a flat surface's at normal incidence, and the colour is that of its mirror reflection in daylight. They and ε are means over polarisations. The film is free-standing and has that mean ε, and the sunlight is AM1.5G. The sphere is far smaller than the wavelength, and a value for a range is a mean over photon energy.", "The lowest plasmon is taken as the first energy at which ε₁ rises through zero with an ε₂ under 2, or under 5 if that zero is sharp. The strongest peak of energy loss can lie far higher. Over 8 eV ε₁ often grazes zero, so the plasmon can be many eV wide, and another zero could have counted. Its energy hasn't been tested against measurement."], "values": {"unscreened_plasma_energy_of_free_electrons_eV": 3.04, "least_unscreened_plasma_energy_over_polarisations_eV": 2.41, "polarisation_of_plasmon_and_onset": "along a", "lowest_plasmon_eV": 16.97, "interband_onset_eV": null, "reflectance_percent": {"450 nm": 49, "550 nm": 49, "633 nm": 49, "650 nm": 49}, "permittivity_at_633_nm": {"ε1": 6.5, "ε2": 19}, "interband_ε2": {"0.5 eV": 27, "0.75 eV": 18, "1 eV": 13, "1.25 eV": 19, "1.5 eV": 25, "2 eV": 19, "3 eV": 14, "5 eV": 8.4}, "colour_CIELAB": {"L*": 75, "a*": 0, "b*": 0, "C*": 0}, "sunlight_absorbed_by_an_opaque_piece_percent": 50, "daylight_through_a_10_nm_film_percent": 24, "width_of_hyperbolic_range_eV": 0.0, "absorption_of_a_small_sphere_in_water_um2_per_um3": {"400 to 700 nm": 13, "700 to 1350 nm": 4.5}, "mean_interband_ε2_from_800_to_2500_nm": 19}, "structure": {"cell": {"a": 3.951, "b": 6.887, "c": 13.374}, "sites": [["Sc", "2a", 0, 0, 0], ["Sc", "4j", 0.5, 0, 0.377], ["Pd", "8l", 0, 0.299, 0.3221], ["Ge", "4h", 0, 0.1894, 0.5], ["Si", "4i", 0, 0, 0.2207]], "relaxed_in": "r²SCAN", "starting_structure": "a calculated one from the Open Quantum Materials Database"}, "ground_state": {"method": "r²SCAN", "program": "dft", "energy_above_hull_meV_per_atom": 0, "magnetic_order": "none"}, "notes_on_the_results": {"notes": ["The free electrons' plasma energy is 3.04 eV (3.7 along a, 2.4 along b and 2.8 along c). The plasmon is given for light polarised along a, where the crystal conducts best. That polarisation's ε₁ first rises through zero at 0.94 eV, but with an ε₂ of 14 that is too damped to count as a plasmon. The lowest zero that is sharp, or has little loss, is the plasmon at 16.97 eV.", "Up to 8 eV, the mean ε₂ of the transitions between bands has a local peak of 25 at 1.5 eV. For light polarised along a, the ε₂ of the transitions between bands is already over 1 at 0.3 eV, the lowest energy that is looked at, so no onset is given. A clear window, in which it stays under 1 just above the plasmon, is looked for only where the plasmon lies under 5 eV.", "At 633 nm, depending on the polarisation, it reflects 46% along a, 50% along b and 50% along c, a contrast of 4 points.", "The absorption of a small sphere of it in water has no strong, clear peak between 0.5 and 5 eV, but rises to 57 μm² per μm³ by 5 eV. The sphere's plasmon needs ε₁ near −3.5 and a small ε₂.", "From 3.90 eV to 4.98 eV, ε₁ is negative for one polarisation and positive for another, and that is the widest of several such stretches. But to count as hyperbolic it has to be larger in size than ε₂ in both, and no such range is 0.05 eV wide. Within that stretch it comes nearest at 4.28 eV, where ε is 0.16 + 9.4i along a, 1.7 + 9.3i along b and −2.6 + 10i along c."]}, "run_times": {"this_property": ["r²SCAN single point with independent-particle optics (11 atoms, 432 k-points, 162 bands, k·p interpolation between the k-points): 3.2 min on 4 vCPUs (AMD EPYC)."]}}